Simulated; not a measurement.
{"material": "amorphous Al₃₆Zr₃₁Hf₂₂La₁₁ oxynitride with 7% N", "family": "amorphous high-κ oxides", "design": {"base": "Al", "second": "Hf", "second_percent": 22, "third": "La", "third_percent": 11, "fourth": "Zr", "fourth_percent": 31, "nitrogen": 7}, "nominal_atomic_percent": {"Al": 13.31, "Hf": 8.13, "La": 4.07, "N": 4.41, "O": 58.62, "Zr": 11.46}, "method": "One cell of this glass, which learned potentials quenched from the melt and DFT then relaxed. One cell's values scatter about the glass's. Springs kept the hot anions from pairing. So fast a quench leaves more disorder than a real glass has, and the composition may really crystallise or unmix. VASP then calculated the cells in r²SCAN+rVV10 at one k-point, without spin. A cell counts as relaxed if no force is over 0.15 eV/Å. A learned potential proposes how the ions follow a strain or a field, and directions in which it slides are pinned. That can leave one cell's modulus a fifth too high. The moduli are Voigt's averages, an upper bound. Neighbours are counted within 1.32 times the cation's usual distance to its three nearest anions, and their means are over the cations. The mean bond length averages each kind of bond's median. The formation energy is from the elements' crystals and molecules, whose runs had their own cutoff and k-meshes, with no correction. The electrons' responses are plain r²SCAN's. The spectrum is of independent electrons on a finer mesh, with the empty bands raised by HSE06's shift. Tauc's line is fitted where α is 30,000 to 200,000 per cm, and no gap is given where it ends well below the cells' lowest transitions. The index is at 633 nm, from ε∞ in a finite field, with that spectrum's dispersion.", "check_against_measurements": {"summary": "Against measurements on dense films and bulk glasses of oxides and oxynitrides, this method's mean error, and its root-mean-square error in a change, were: density 1% low and 5% (45 cases); Young's modulus 18% low and 21% (29 cases); index 1% high and 3% (34 cases); dielectric constant κ 3% low and 37% (76 cases); Tauc gap 13% low and 23% (31 cases, and 1 with no value). Over amorphous materials of all sorts, they were 1% high and 2% for 50 bond lengths, and 1% high and 13% for 53 coordination numbers. No formation energy or thermal conductivity was compared.", "properties": {"density": {"bar": "met", "least_change_taken_as_resolved": "12%"}, "Young's modulus": {"bar": "missed, with an error in a change of 21% (23% among films), against a bar of 11% and 64% for predicting no change", "least_change_taken_as_resolved": "26%"}, "refractive index": {"bar": "missed, with an error in a change of 4.1% among films, against a bar of 3.5% and 19% for predicting no change", "least_change_taken_as_resolved": "7%"}, "dielectric constant κ": {"bar": "missed, with an error in a change of 37% (45% among films), against a bar of 15% and 90% for predicting no change", "least_change_taken_as_resolved": "57%"}, "Tauc gap": {"bar": "missed, with an error in a change of 23%, against a bar of 9% and 39% for predicting no change", "least_change_taken_as_resolved": "26%"}, "mean bond length": {"bar": "missed, with an error in a change of 2.7% among films, against a bar of 2% and 22% for predicting no change", "least_change_taken_as_resolved": "4%"}, "mean coordination number": {"bar": "missed, with an error in a change of 13% (15% among films), against a bar of 10% and 69% for predicting no change", "least_change_taken_as_resolved": "17%"}}}, "known_limit": "In the comparison with measurements, five of nine films with much La or Zr had a calculated κ of 1.6 to 1.8 times the measured one, though two of LaLuO₃ had a third too little. So a rise in κ that comes from adding either may not be real.", "atoms_in_the_cell": {"Al": 13, "Hf": 8, "La": 4, "N": 5, "O": 58, "Zr": 12}, "density_g_per_cm3": 5.964, "youngs_modulus_gpa": 130.511, "mean_coordination": 5.73, "mean_bond_length_angstrom": 2.112, "formation_energy_ev_per_atom": -3.391, "static_dielectric_constant": 18.741, "refractive_index": 2.055, "tauc_gap_ev": 4.873, "bulk_modulus_gpa": 118.095, "shear_modulus_gpa": 49.593, "electronic_dielectric_constant": 4.093, "hse06_gap_between_levels_at_gamma_ev": 5.175, "failures": [], "structure_from_the_learned_potential": {"cubic_cell_side_angstrom": 10.699, "positions_angstrom": {"Al": [[7.759, 0.989, 5.904], [8.3, 8.709, 6.115], [3.322, 5.444, 7.384], [8.81, 1.121, 0.233], [1.643, 8.994, 2.63], [2.888, 6.898, 4.622], [8.548, 3.866, 4.608], [5.988, 10.543, 7.716], [1.948, 10.168, 7.493], [10.303, 1.435, 7.998], [0.117, 7.531, 6.297], [6.833, 10.005, 1.823], [5.995, 4.323, 5.945]], "Hf": [[1.113, 10.581, 10.457], [3.118, 1.234, 1.965], [5.338, 7.472, 7.293], [1.501, 7.522, 8.966], [0.146, 2.802, 2.449], [3.11, 3.845, 4.193], [5.964, 2.327, 3.475], [2.553, 5.993, 1.491]], "La": [[4.688, 9.639, 4.637], [4.339, 8.761, 10.616], [4.035, 2.277, 7.321], [6.99, 7.049, 3.159]], "N": [[7.405, 10.614, 0.144], [9.958, 0.571, 9.622], [0.417, 6.202, 7.62], [10.489, 3.268, 8.316], [4.814, 3.225, 5.07]], "O": [[4.04, 7.62, 5.742], [1.927, 1.45, 9.195], [0.599, 0.512, 6.887], [2.269, 7.555, 0.166], [3.357, 6.893, 8.345], [10.278, 3.576, 0.589], [3.044, 8.295, 3.453], [1.988, 2.817, 5.801], [6.874, 2.764, 1.727], [2.362, 4.43, 0.353], [1.113, 6.979, 4.897], [9.403, 7.597, 5.113], [9.128, 6.557, 2.247], [3.234, 0.408, 3.767], [6.13, 0.411, 3.106], [7.134, 4.934, 4.723], [2.378, 9.615, 9.148], [0.048, 6.31, 10.21], [9.401, 1.293, 1.878], [6.85, 5.47, 1.473], [4.249, 2.873, 2.49], [3.096, 0.195, 6.378], [5.337, 3.657, 9.945], [1.094, 4.697, 2.871], [2.645, 5.258, 5.764], [8.441, 5.172, 7.35], [4.582, 0.674, 0.707], [10.079, 4.526, 5.227], [6.507, 3.221, 7.219], [8.717, 1.698, 7.205], [7.618, 9.943, 7.673], [7.716, 2.312, 4.69], [4.9, 9.257, 8.04], [8.199, 9.206, 2.643], [9.206, 8.123, 7.596], [4.41, 6.412, 0.774], [1.256, 8.611, 7.112], [1.351, 1.725, 0.961], [5.509, 1.122, 8.778], [7.992, 2.532, 10.204], [6.017, 0.569, 6.107], [5.066, 5.384, 7.03], [6.03, 7.08, 9.184], [10.398, 1.59, 4.166], [8.585, 10.266, 5.203], [0.032, 8.861, 9.772], [8.008, 5.015, 9.874], [0.94, 7.258, 2.314], [3.488, 5.691, 3.366], [2.468, 10.014, 1.33], [8.481, 7.773, 10.3], [1.922, 2.36, 3.339], [0.794, 9.899, 3.973], [0.018, 9.592, 1.563], [2.499, 4.096, 8.19], [9.167, 4.014, 2.951], [6.672, 8.058, 5.841], [5.7, 8.666, 1.929]], "Zr": [[8.15, 3.463, 8.271], [9.644, 10.475, 3.343], [1.556, 0.968, 4.967], [10.49, 6.031, 3.687], [8.699, 9.539, 9.316], [10.127, 7.711, 0.861], [8.296, 4.092, 1.036], [1.249, 3.234, 9.931], [5.823, 5.543, 10.421], [5.943, 1.843, 10.596], [9.235, 6.373, 8.733], [0.703, 4.32, 6.807]]}}, "structure_relaxed_by_dft": {"cubic_cell_side_angstrom": 10.722, "positions_angstrom": {"Al": [[7.767, 1.016, 5.918], [8.313, 8.755, 6.147], [3.34, 5.454, 7.394], [8.82, 1.115, 0.242], [1.634, 9.006, 2.645], [2.89, 6.914, 4.635], [8.57, 3.87, 4.607], [5.996, 10.552, 7.742], [1.954, 10.196, 7.514], [10.318, 1.438, 8.024], [0.115, 7.563, 6.3], [6.826, 10.036, 1.849], [6.026, 4.344, 5.951]], "Hf": [[1.106, 10.599, 10.491], [3.112, 1.233, 1.979], [5.358, 7.485, 7.298], [1.509, 7.537, 8.964], [0.145, 2.795, 2.459], [3.099, 3.859, 4.182], [5.963, 2.346, 3.477], [2.584, 6.009, 1.48]], "La": [[4.689, 9.653, 4.648], [4.325, 8.803, 10.658], [4.074, 2.294, 7.297], [7.041, 7.087, 3.169]], "N": [[7.392, 10.643, 0.164], [9.961, 0.562, 9.65], [0.407, 6.222, 7.607], [10.489, 3.288, 8.328], [4.821, 3.256, 5.072]], "O": [[4.05, 7.628, 5.75], [1.871, 1.445, 9.223], [0.609, 0.53, 6.91], [2.248, 7.581, 0.168], [3.368, 6.905, 8.359], [10.304, 3.574, 0.596], [3.037, 8.323, 3.477], [2.007, 2.833, 5.8], [6.878, 2.788, 1.74], [2.371, 4.429, 0.368], [1.114, 7.0, 4.906], [9.419, 7.649, 5.125], [9.184, 6.587, 2.266], [3.234, 0.41, 3.785], [6.112, 0.421, 3.111], [7.16, 4.951, 4.717], [2.372, 9.637, 9.17], [0.08, 6.302, 10.192], [9.42, 1.279, 1.882], [6.886, 5.509, 1.459], [4.236, 2.881, 2.512], [3.107, 0.196, 6.398], [5.411, 3.672, 9.956], [1.11, 4.685, 2.898], [2.663, 5.281, 5.77], [8.412, 5.186, 7.363], [4.564, 0.685, 0.689], [10.099, 4.522, 5.241], [6.529, 3.205, 7.195], [8.729, 1.696, 7.231], [7.622, 9.936, 7.708], [7.721, 2.321, 4.691], [4.915, 9.258, 8.08], [8.19, 9.256, 2.679], [9.229, 8.14, 7.615], [4.419, 6.443, 0.734], [1.253, 8.64, 7.127], [1.35, 1.72, 0.972], [5.522, 1.122, 8.79], [8.013, 2.529, 10.238], [6.032, 0.558, 6.13], [5.084, 5.393, 7.04], [6.113, 7.071, 9.153], [10.418, 1.593, 4.176], [8.606, 10.311, 5.238], [0.042, 8.874, 9.799], [8.05, 5.015, 9.892], [0.975, 7.246, 2.321], [3.484, 5.715, 3.366], [2.463, 10.031, 1.349], [8.529, 7.773, 10.341], [1.916, 2.349, 3.346], [0.792, 9.92, 3.988], [0.02, 9.581, 1.582], [2.501, 4.108, 8.201], [9.192, 4.017, 2.954], [6.683, 8.097, 5.842], [5.701, 8.687, 1.966]], "Zr": [[8.147, 3.463, 8.293], [9.657, 10.497, 3.366], [1.558, 0.967, 4.982], [10.536, 6.034, 3.696], [8.714, 9.543, 9.355], [10.208, 7.696, 0.839], [8.313, 4.095, 1.04], [1.236, 3.248, 9.959], [5.859, 5.568, 10.424], [5.961, 1.828, 10.61], [9.249, 6.373, 8.735], [0.713, 4.327, 6.82]]}}, "run_times": ["melt and quench on the learned potential PET-MAD-S 1.6 (with VASP's single points, to correct its pressure), 6 runs (95 to 100 atoms): 4,884 to 5,285 s each on 4 vCPUs (AMD EPYC).", "r²SCAN+rVV10 relaxation in VASP, 6 runs (95 to 100 atoms): 463 to 1,939 s each on 16 vCPUs (AMD EPYC).", "r²SCAN response to a field in VASP, 4 runs (95 to 100 atoms): 1,751 to 2,971 s each on 16 vCPUs (AMD EPYC, Intel Xeon).", "r²SCAN+rVV10 force constants in VASP, 4 runs (95 to 100 atoms): 707 to 974 s each on 16 vCPUs (AMD EPYC, Intel Xeon).", "r²SCAN+rVV10 elastic constants in VASP, 6 runs (95 to 100 atoms): 811 to 1,879 s each on 16 vCPUs (AMD EPYC).", "HSE06 levels in VASP, 4 runs (95 to 100 atoms): 346 to 473 s each on 16 vCPUs (AMD EPYC).", "r²SCAN optical spectrum in VASP, 4 runs (95 to 100 atoms): 646 to 801 s each on 16 vCPUs (AMD EPYC, Intel Xeon)."]}